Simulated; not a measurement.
{"formula": "LaCoIn", "space_group": "C2/m", "property": "magnetic ordering temperature, exchange couplings and magnons", "method": {"name": "r²SCAN linear response, with a classical Monte Carlo", "program": "The DFT code and UppASD 6.0.2"}, "notes": ["The spins are turned slightly, with all the electrons free to relax, and the energy is mapped on E = −Σ J e·e over pairs of unit vectors, so a positive J favours parallel spins.", "The response is on a k-mesh of 375 points, with 132 empty bands and a smearing of 0.1 eV.", "The Curie–Weiss temperature is much rougher than an ordering temperature, and can have the wrong sign where couplings compete.", "A coupling's neighbours are the number of such pairs that an atom of its first site has, on average.", "The remaining notes are on the crystal's structure and ground state.", "r²SCAN puts the magnetic metals Cr, Fe and Co too low in energy beside many of their compounds, so one that has been made can seem unstable, most of all where that element is among its competing phases.", "r²SCAN can give a metal moments that are too large, or that the real one lacks, and can choose the wrong order."], "caution": "Some of these results are doubtful; see the notes after them.", "values": {"neel_temperature_K": 77, "mean_field_temperature_K": 207, "curie_weiss_temperature_K": 159, "model_keeps_the_order": true, "magnon_bandwidth_meV": 434, "fastest_magnon_speed_km_per_s": 17, "slowest_magnon_speed_km_per_s": 13, "mean_spins_with_what_they_induce_μB": {"Co": 0.51}, "chief_couplings": [{"pair": "Co–Co", "distance_Å": 2.63, "neighbours": 2, "spins": "parallel", "J_meV": 26.5}, {"pair": "Co–Co", "distance_Å": 4.57, "neighbours": 2, "spins": "parallel", "J_meV": -1.4}, {"pair": "Co–Co", "distance_Å": 5.06, "neighbours": 2, "spins": "opposed", "J_meV": -0.9}, {"pair": "Co–Co", "distance_Å": 6.89, "neighbours": 2, "spins": "opposed", "J_meV": -0.9}, {"pair": "Co–Co", "distance_Å": 6.97, "neighbours": 2, "spins": "parallel", "J_meV": -1.5}, {"pair": "Co–Co", "distance_Å": 6.97, "neighbours": 1, "spins": "opposed", "J_meV": 1.1}, {"pair": "Co–Co", "distance_Å": 7.37, "neighbours": 4, "spins": "parallel", "J_meV": 0.7}, {"pair": "Co–Co", "distance_Å": 8.3, "neighbours": 1, "spins": "parallel", "J_meV": -2.1}]}, "structure": {"cell": {"a": 11.979, "b": 4.566, "c": 5.059, "beta": 101.81}, "sites": [["La", "4i", 0.1324, 0, 0.3103], ["Co", "4i", 0.2037, 0, 0.9071], ["In", "4i", 0.4159, 0, 0.2056]], "relaxed_in": "r²SCAN", "starting_structure": "a calculated one from the Alexandria database"}, "ground_state": {"method": "r²SCAN", "program": "dft", "energy_above_hull_meV_per_atom": 111, "magnetic_order": "antiferromagnetic"}, "notes_on_the_results": {"notes": ["In this calculation it is a metal.", "All of one atom's couplings add up to: Co +53.4 meV. In such a sum each counts as positive where it favours this order. The model fades them out between 7 and 14 Å, and each sum is of the faded ones, though the chief couplings are given whole. In the model, parallel spins lie 6.1 meV per spin above this order, with the structure held.", "In the model this order is stable against every small turn, so no spiral, canting or other order lies lower.", "Moments this small change their size as they turn, which the model leaves out, so the temperatures may be wrong by a factor of two or more.", "The magnons are from linear spin-wave theory without anisotropy. The higher magnons would be broadened by the electrons' spin flips. The model holds these small moments at a fixed size, so its magnons may be far off."]}, "run_times": {"this_property": ["r²SCAN single point (12 atoms, 60 k-points, spin-polarised, light settings): 17 s on 4 vCPUs (AMD EPYC).", "r²SCAN single point with exchange couplings (12 atoms, 375 k-points, spin-polarised): 46 min on 16 vCPUs (AMD EPYC).", "UppASD, classical Heisenberg Monte Carlo temperature scan with the model's ground state and spin waves (4 spins and 340 couplings per cell, supercells of some thousands of spins): 25 s on 16 vCPUs (AMD EPYC).", "Together these used 12 vCPU-hours."]}}